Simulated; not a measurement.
{"formula": "FeB", "space_group": "Pnma", "property": "optical response and colour of a metal", "method": {"name": "r²SCAN", "program": "dft", "known_error": "In our tests on 21 metals, its reflectance near 633 nm missed the measured one by 4 percentage points in the median, but by 19 to 28 in copper, TiN and AuAl₂, and in an earlier test by 38 in VN."}, "notes": ["The spectrum is that of independent particles, without local fields or spin–orbit coupling. The free electrons' damping isn't calculated, but taken as 0.1 eV. The transitions between bands are smeared by 0.1 eV, and their lifetimes, which would smooth peaks and dips, are left out.", "A reflectance is a flat surface's at normal incidence, and the colour is that of its mirror reflection in daylight. They and ε are means over polarisations. The film is free-standing and has that mean ε, and the sunlight is AM1.5G. The sphere is far smaller than the wavelength, and a value for a range is a mean over photon energy.", "These are the figures of the magnetic order that is given, and can change much with that order. The plasma energy and colour can be far off if the moments are false. Its magnetic order, with its orbitals, has less symmetry than the structure, and so adds to any difference between polarisations. Domains, or warmth, would average that part out.", "The lowest plasmon is taken as the first energy at which ε₁ rises through zero with an ε₂ under 2, or under 5 if that zero is sharp.", "The remaining notes are on the crystal's structure and ground state.", "A real form can lie above another if it is made at high pressure or temperature. DFT can also misrank two forms, as r²SCAN puts rutile above anatase, and hcp Co above bcc.", "r²SCAN puts the magnetic metals Cr, Fe and Co too low in energy beside many of their compounds, so one that has been made can seem unstable, most of all where that element is among its competing phases.", "r²SCAN can give a metal moments that are too large, or that the real one lacks, and can choose the wrong order."], "caution": "The crystal's structure or ground state is in some doubt; see the notes after the results.", "values": {"unscreened_plasma_energy_of_free_electrons_eV": 3.16, "polarisation_of_plasmon_and_onset": "along c", "lowest_plasmon_eV": null, "interband_onset_eV": null, "reflectance_percent": {"450 nm": 49, "550 nm": 54, "633 nm": 57, "650 nm": 56}, "permittivity_at_633_nm": {"ε1": -0.07, "ε2": 23}, "interband_ε2": {"0.5 eV": 57, "0.75 eV": 47, "1 eV": 41, "1.25 eV": 37, "1.5 eV": 27, "2 eV": 22, "3 eV": 12, "5 eV": 9.2}, "plasmonic_quality_−ε1/ε2_at_633_nm": 0.0, "colour_CIELAB": {"L*": 78, "a*": 1, "b*": 5, "C*": 5}, "sunlight_absorbed_by_an_opaque_piece_percent": 43, "daylight_through_a_10_nm_film_percent": 23, "width_of_hyperbolic_range_eV": null, "absorption_of_a_small_sphere_in_water_um2_per_um3": {"400 to 700 nm": 16, "700 to 1350 nm": 4.6}, "mean_interband_ε2_from_800_to_2500_nm": 41}, "structure": {"cell": {"a": 5.488, "b": 2.926, "c": 4.05}, "sites": [["Fe", "4c", 0.1806, 0.25, 0.1207], ["B", "4c", 0.0357, 0.25, 0.6156]], "relaxed_in": "r²SCAN", "starting_structure": "a measured one from the Crystallography Open Database"}, "ground_state": {"method": "r²SCAN", "program": "dft", "energy_above_hull_meV_per_atom": 20, "magnetic_order": "antiferromagnetic"}, "notes_on_the_results": {"notes": ["The free electrons' plasma energy is 3.16 eV (2.2 along a, 3.4 along b and 3.7 along c). The plasmon is given for light polarised along c, where the crystal conducts best. That polarisation's ε₁ first rises through zero at 0.57 eV, but with an ε₂ of 57 that is too damped to count as a plasmon. That polarisation has no plasmon up to 24 eV.", "For light polarised along c, the ε₂ of the transitions between bands is already over 1 at 0.3 eV, the lowest energy that is looked at, so no onset is given.", "At 633 nm, by axis, ε is 5.0 + 26i along a, 0.18 + 21i along b and −5.4 + 22i along c. Depending on the polarisation, it reflects 55% along a, 54% along b and 60% along c, a contrast of 7 points by the unrounded values.", "The absorption of a small sphere of it in water has no strong, clear peak between 0.5 and 5 eV, but rises to 48 μm² per μm³ by 5 eV. The sphere's plasmon needs ε₁ near −3.5 and a small ε₂.", "From 0.84 eV to 2.53 eV, ε₁ is negative for one polarisation and positive for another, and that is the widest of several such stretches. But to count as hyperbolic it has to be larger in size than ε₂ in both, and no such range is 0.05 eV wide. Within that stretch it comes nearest at 1.92 eV, where ε is 5.7 + 26i along a, 0.37 + 21i along b and −5.1 + 23i along c.", "The order of its spins splits polarisations that the structure makes alike, so its contrast between polarisations and any hyperbolic range may owe something to that order, and aren't given as values.", "The remaining notes are on the crystal's structure and ground state.", "The crystal lies 20 meV per atom above another structure of this formula, one from the Materials Project in space group Cmcm.", "In its magnetic order, a distortion strains the crystal by up to 0.3% and shifts atoms by up to 0.04 Å, which is averaged out in the structure that is given."]}, "run_times": {"this_property": ["r²SCAN single point with independent-particle optics (16 atoms, 648 k-points, 88 empty bands, spin-polarised): 38 min on 16 vCPUs (AMD EPYC)."]}}